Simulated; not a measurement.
{"formula": "Cd(C4H3N2Cl)2(SCN)2", "space_group": "P-1", "property": "electric field gradients and quadrupole couplings", "method": {"name": "r²SCAN+rVV10", "program": "dft", "known_error": "In our tests on 74 crystals, 83 quadrupole couplings of various elements lay typically 10% from the measured ones, and within 25% four times in five, though small ones can be far off."}, "notes": ["The gradients are for atoms at rest. Vzz is the tensor's principal value of largest size. A coupling is the size of eQVzz/h, for the isotope's tabulated quadrupole moment Q (Stone, IAEA, INDC(NDS)-0833, 2021). A site's number counts its element's sites in the structure's order.", "Our tests had no ²H, and no ¹⁴N in a molecule. Where water or a CH₃, NH₃ or NH₄ group turns, a measured coupling is an average, and can be far smaller.", "The remaining notes are on the crystal's structure and ground state.", "The gap in r²SCAN+rVV10 is typically 20 to 30% too narrow, by our tests."], "caution": "Some of these results are doubtful; see the notes after them.", "structure": {"cell": {"a": 5.637, "b": 6.65, "c": 11.056, "alpha": 77.33, "beta": 81.14, "gamma": 73.01}, "sites": [["Cd", "1a", 0, 0, 0], ["C", "2i", 0.0388, 0.5843, 0.2246], ["C", "2i", 0.1152, 0.4401, 0.3325], ["C", "2i", 0.3053, 0.7703, 0.2501], ["C", "2i", 0.3727, 0.6264, 0.3586], ["C", "2i", 0.406, 0.2247, 0.066], ["N", "2i", 0.1356, 0.75, 0.1848], ["N", "2i", 0.2438, 0.2086, 0.0167], ["N", "2i", 0.2756, 0.4604, 0.4006], ["H", "2i", 0.0957, 0.4337, 0.8299], ["H", "2i", 0.3858, 0.9037, 0.2163], ["H", "2i", 0.5052, 0.6459, 0.4138], ["S", "2i", 0.3717, 0.7559, 0.8627], ["Cl", "2i", -0.0048, 0.2205, 0.3795]], "relaxed_in": "r²SCAN+rVV10", "starting_structure": "a measured one from the Crystallography Open Database"}, "values": {"sites": {"Cd": {"Vzz_1e21_V_per_m2": -5.62, "asymmetry": 0.87}, "C1": {"Vzz_1e21_V_per_m2": 2.76, "asymmetry": 0.85}, "C2": {"Vzz_1e21_V_per_m2": -2.74, "asymmetry": 0.31}, "C3": {"Vzz_1e21_V_per_m2": 2.95, "asymmetry": 0.88}, "C4": {"Vzz_1e21_V_per_m2": 3.15, "asymmetry": 0.79}, "C5": {"Vzz_1e21_V_per_m2": -3.39, "asymmetry": 0.06}, "N1": {"Vzz_1e21_V_per_m2": -8.2, "asymmetry": 0.43, "isotope": "14N", "quadrupole_coupling_size_MHz": 4.05, "highest_NQR_line_MHz": 3.48}, "N2": {"Vzz_1e21_V_per_m2": -3.51, "asymmetry": 0.2, "isotope": "14N", "quadrupole_coupling_size_MHz": 1.74, "highest_NQR_line_MHz": 1.39}, "N3": {"Vzz_1e21_V_per_m2": -10.2, "asymmetry": 0.35, "isotope": "14N", "quadrupole_coupling_size_MHz": 5.02, "highest_NQR_line_MHz": 4.2}, "H1": {"Vzz_1e21_V_per_m2": 2.69, "asymmetry": 0.07, "isotope": "2H", "quadrupole_coupling_size_MHz": 0.186, "highest_NQR_line_MHz": 0.143}, "H2": {"Vzz_1e21_V_per_m2": 2.8, "asymmetry": 0.08, "isotope": "2H", "quadrupole_coupling_size_MHz": 0.193, "highest_NQR_line_MHz": 0.149}, "H3": {"Vzz_1e21_V_per_m2": 2.66, "asymmetry": 0.08, "isotope": "2H", "quadrupole_coupling_size_MHz": 0.184, "highest_NQR_line_MHz": 0.142}, "S": {"Vzz_1e21_V_per_m2": 20.8, "asymmetry": 0.23, "isotope": "33S", "quadrupole_coupling_size_MHz": 34.9, "highest_NQR_line_MHz": 17.6}, "Cl": {"Vzz_1e21_V_per_m2": 34.8, "asymmetry": 0.17, "Vzz_axis": "towards a neighbouring C", "isotope": "35Cl", "quadrupole_coupling_size_MHz": 68.7, "highest_NQR_line_MHz": 34.5}}}, "ground_state": {"method": "r²SCAN+rVV10", "program": "dft", "energy_above_hull_meV_per_atom": 349, "magnetic_order": "none"}, "notes_on_the_results": {"notes": ["By Löwdin's projections, Cl's p orbital along the axis of Vzz holds 1.27 electrons, and the two across it 1.92 each on average. These counts move charge from anions to cations, so they compare only between sites with like neighbours, and to about 0.03 electron. In our tests such counts followed large changes of a gradient, but not always those of about 10%.", "Where the asymmetry is near 1, Vzz's sign and axis say little.", "The remaining notes are on the crystal's structure and ground state.", "Its volume ends 5% smaller than in the measured structure from which it began. The calculation leaves out thermal and zero-point expansion."]}, "run_times": {"this_property": ["r²SCAN+rVV10 single point with electric field gradients (27 atoms, 120 k-points): 15 s on 16 vCPUs (AMD EPYC).", "r²SCAN+rVV10 single point (27 atoms, 120 k-points): 22 s on 16 vCPUs (AMD EPYC).", "Together these used 9.9 vCPU-minutes."]}}